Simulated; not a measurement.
{"property": "capture of carriers at a defect's level", "host": "β-Ga₂O₃", "formula": "Ga2O3", "space_group": "C2/m", "defect": "Ca on a site of Ga next to Mg on a site of Ga", "symbol": "Ca_Ga–Mg_Ga", "level": "(-1/-2)", "lies_on": "site 2 of Ga's 2 kinds (6 O at a mean 2.00 Å in the crystal) and site 2 of Ga's 2 kinds (6 O at a mean 2.00 Å in the crystal)", "series": ["Capture at the levels of Ca_Ga–Mg_Ga in β-Ga₂O₃", "Capture at the (-1/-2) level of Ca_Ga in β-Ga₂O₃, alone and with a neighbouring defect", "Capture at the (-1/-2) level of Mg_Ga in β-Ga₂O₃, alone and with a neighbouring defect"], "method": "Every value is calculated by DFT, and not measured, in our plane-wave PAW DFT code. Each is under its method's name: the screened hybrid HSE06; DD-r²SCAN, which is r²SCAN with a share of 1/ε∞ = 0.265 of unscreened exact exchange; the middle-range hybrid HISS; or plain r²SCAN, whose gap is too narrow. The cell has 170 sites, on r²SCAN's lattice, with one mean-value k-point and smooth cutoffs centred on 510 eV (HSE06 and HISS) and 540 eV (DD-r²SCAN and r²SCAN). Each charge's start came from a search of many sites, shapes and spins in r²SCAN and HSE06, on an earlier build. HSE06 relaxed those starts. To find two states that a downhill path joins, one charge's structure is then given the other charge and relaxed. Each method relaxed both states at those spins, and followed each along the line through the minima, with closed shells kept unpolarised. Lower electronic states were searched for at both minima's structures, and not at the other points. The points take a looser SCF tolerance than the default, which moved a test's energy by under 0.2 meV. Where the carrier leaves its orbital on the defect, the difference of the two curves is extended as a straight line. Levels have Kumagai and Oba's correction (Phys. Rev. B 89, 195205), and count from that method's own band edges. The ions beyond the cell are added, as a second vibration that a point charge displaces, to the relaxation energies, Huang–Rhys factors, light, barriers and cross-sections. Cross-sections follow Alkauskas, Yan and Van de Walle (Phys. Rev. B 90, 075202), on each method's anharmonic curves. All take HSE06's electron–phonon coupling with the bands within 26 meV of the edge, uncorrected for the cell's charge, and a point charge's Sommerfeld factor at HSE06's harmonic mean mass. That analysis is by our own code. There is no spin–orbit coupling, dispersion term, vibrational entropy or narrowing of the gap by vibrations.", "lab_check": {"result": "This kind missed most of the marks that were set before it was compared with measurements. Only its levels passed. The figures are HSE06's, mostly for Si, Ge and GaN, and no gate oxide or silicon nitride was checked.", "levels": "Passed in HSE06 and DD-r²SCAN, and missed in the other two. 55 of 57 were found, and missed by 0.13 eV on average (10% of the gap), and by up to 0.67. DD-r²SCAN's missed by 0.13, HISS's by 0.18 and r²SCAN's by 0.28. Differences within a host missed by 0.14 eV, which is 90% of their mean size, though those over 0.2 eV had the right sign in 93% of pairs. The only three in oxides (Ga₂O₃ and ZnO) were all about 0.4 eV too shallow (34 to 71% of their depth). HSE06's gaps of GaN and AlN are 8% too narrow, and the other hybrids' 5 to 16% too wide. Oxides' gaps may be further off.", "relaxation_energies": "Missed. 20 were too large by 0.17 eV on average (53% of the measured mean), as an offset and not a factor, and the other hybrids' were larger still. In GaN about 0.07 eV of that comes from how the measured ones are defined. Changes within a host were good to 28%, and those over 0.1 eV had the right sign in 96% of pairs. Ten phonon energies were 37% too low, largely as they leave out the ions beyond the cell.", "light": "Missed. All 16 energies were too low, by 0.45 eV on average (17%; DD-r²SCAN's missed by 12% and HISS's by 11%) and by up to 1.3 in ZnO, though changes over 0.2 eV within a host all had the right sign. Ten widths in GaN were within 11% on average, but their order was unreliable.", "cross_sections": "Missed badly. 30 of 44 got a value. The 16 that release under three times their relaxation energy were off by a median factor of 10, and by up to 10⁵. The other 14 were off by a median factor of about 6,000, and by up to 10¹⁰ or more, nearly all too low, as were all 7 at attractive centres.", "barriers": "Missed. The cross-sections' own had a value for only 11, which missed by 0.02 eV on average, or as much as their size. Of the 16 classical barriers on the curves, 8 were under 0.1 eV, and the rest were 0.12 to 2.3 eV. So a high barrier or a small cross-section here doesn't show that the real capture is slow."}, "known_error": "A random sample, of 69 levels of 25 defects, was repeated in HSE06 in a cell about twice as large, at one k-point. In gaps over 2 eV the levels moved by 0.3% of the gap on average, the relaxation energies by 1.5% of their mean and the barriers by 5% of theirs. In narrower gaps those were 1.3%, 7% and 27%, the last mostly in a few cases. Cross-sections typically moved under twofold, but at worst by over 10⁵ (in Ge). By the later, fuller set of those repeats, about one in nine distances between the minima, and one in seven Huang–Rhys factors, moved by 10% or more. Searching 26 crossings in all coordinates changed their barriers by about 20% of their mean, and lowered 5 by over 0.1 eV. In a small cell, VASP's HSE06 repeated 172 sums of the two relaxation energies to 0.3% of their mean in the wider gaps, and to 0.5% in the narrower. In one more it ended in another electronic state, and was 55% higher. A barrier that rests on an extended curve is rough. Searching 61 defects again, with three times the random moves, found a lower state at 7 of their 183 stable charges (4%).", "definitions": "Q is the mass-weighted distance along the straight line from the higher charge's minimum (x = 0) to the lower's (x = 1). A charge's relaxation energy is its energy at the other's structure above its own minimum. Its phonon energy is from the cell's curvature along Q about that minimum, and its Huang–Rhys factor counts the phonons in its relaxation. A barrier on the curves is the least classical energy at which the two states meet, with the carrier at its band's edge. Tunnelling or a crossing off the line can make a real activation energy far lower, and a repulsive centre's field adds to it. Marcus's is (released − λ)²/4λ, for the mean relaxation energy λ, where the two are within twofold. A capture is inverted if it releases more than the final charge's relaxation energy. Light's energies are vertical ones, between the level and that band's edge. They're given where they lie in the gap and both charges keep the carrier on the defect, and don't show that it glows. A width is at half height, for a Gaussian. It takes one vibration along the line for all those in the cell, and so is narrower than they would give wherever soft and stiff ones both take part. A cross-section is for direct capture by many phonons alone, into one final structure, and is the coefficient over √(3kT/m), with the density-of-states mass. It leaves out capture through excited or hydrogen-like states, other vibrations, Auger capture and light, so a real one can be far larger. The carrier is taken to be in its band, though many oxides trap holes by themselves. A host's atom between the sites, with an empty site beside it, has sometimes just swung aside by about 1 Å, with its bonds whole. A small v is a vacancy.", "notes_with_values_in_HSE06_unless_they_name_another_method": ["In this host HSE06 traps a hole with no defect, about 0.24 eV from its band's edge. So a defect binds one only by as much as its level is deeper than that.", "Some of these results are doubtful; see the notes after them."], "band_gap_eV": {"HSE06": 4.21, "DD-r²SCAN": 5.54, "HISS": 5.39, "r²SCAN": 3.02}, "level_above_valence_band_eV": {"HSE06": 1.15, "DD-r²SCAN": 1.95, "HISS": 1.78, "r²SCAN": 0.58}, "distance_between_the_minima_u½Å": {"HSE06": 2.57, "DD-r²SCAN": 2.71, "HISS": 2.79, "r²SCAN": 0.77}, "longest_move_of_an_atom_Å": {"HSE06": 0.18, "DD-r²SCAN": 0.2, "HISS": 0.2, "r²SCAN": 0.04}, "part_of_each_relaxation_energy_from_ions_beyond_the_cell_eV": 0.3, "states": [{"charge": -1, "net_spin_μB": 1, "structure_in_HSE06": "One Ca lies on a 6-fold site of Ga, with 6 O at 2.16 to 2.33 Å. One Mg lies on a 6-fold site of Ga, with 6 O at 1.98 to 2.18 Å. Those two atoms are 3.09 Å apart.", "relaxation_energy_eV": {"HSE06": 0.78, "DD-r²SCAN": 1.2, "HISS": 1.34, "r²SCAN": 0.38}, "phonon_energy_meV": {"HSE06": 31, "DD-r²SCAN": 33, "HISS": 33, "r²SCAN": 34}, "Huang_Rhys_factor": {"HSE06": 19.0, "DD-r²SCAN": 31.0, "HISS": 35.0, "r²SCAN": 6.0}}, {"charge": -2, "net_spin_μB": 0, "structure_in_HSE06": "One Ca lies on a 6-fold site of Ga, with 6 O at 2.17 to 2.32 Å. One Mg lies on a 6-fold site of Ga, with 6 O at 2.00 to 2.18 Å. Those two atoms are 3.16 Å apart.", "relaxation_energy_eV": {"HSE06": 1.31, "DD-r²SCAN": 1.45, "HISS": 1.52, "r²SCAN": 0.41}, "phonon_energy_meV": {"HSE06": 38, "DD-r²SCAN": 39, "HISS": 39, "r²SCAN": 39}, "Huang_Rhys_factor": {"HSE06": 30.0, "DD-r²SCAN": 33.0, "HISS": 35.0, "r²SCAN": 6.5}}], "electron_capture": {"reaction": "Ca_Ga–Mg_Ga(-1) + e⁻ → Ca_Ga–Mg_Ga(-2)", "centre": "repulsive", "energy_released_eV": {"HSE06": 3.06, "DD-r²SCAN": 3.59, "HISS": 3.61, "r²SCAN": 2.44}, "Marcus's_barrier_eV": {"HSE06": 0.97, "DD-r²SCAN": 0.97, "HISS": 0.83, "r²SCAN": "over 2.5"}, "emitted_light_eV": {"HSE06": 1.75, "DD-r²SCAN": 2.14, "HISS": 2.09, "r²SCAN": 2.04}, "its_width_at_0_K_eV": {"HSE06": 0.58, "DD-r²SCAN": 0.6, "HISS": 0.6, "r²SCAN": 0.4}, "absorbed_light_that_frees_the_carrier_eV": {"HSE06": 3.84, "DD-r²SCAN": 4.79, "HISS": 4.96, "r²SCAN": 2.82}, "doubts_on_the_cross_section": "The coupling along the line is very weak, as it is where symmetry forbids it, so other vibrations, or a band just past the edge, may carry the capture.", "direct_multiphonon_cross_section_at_300_K_cm²": {"HSE06": "under 1e-24", "DD-r²SCAN": "under 1e-24", "HISS": "under 1e-24", "r²SCAN": "under 1e-24"}, "in_HSE06": {"coupling_eV_per_u½Å": 0.0039, "coupling_taken_at": "Ca_Ga–Mg_Ga(-1)", "Sommerfeld_factor_at_300_K": 0.029}}, "hole_capture": {"reaction": "Ca_Ga–Mg_Ga(-2) + h⁺ → Ca_Ga–Mg_Ga(-1)", "centre": "attractive", "energy_released_eV": {"HSE06": 1.15, "DD-r²SCAN": 1.95, "HISS": 1.78, "r²SCAN": 0.58}, "barrier_rests_on_an_extended_curve_in": "HSE06, DD-r²SCAN, HISS and r²SCAN", "barrier_on_the_curves_eV": {"HSE06": 0.03, "HISS": 0.05, "r²SCAN": 0.03}, "Marcus's_barrier_eV": {"HSE06": 0.0, "DD-r²SCAN": 0.07, "HISS": 0.02, "r²SCAN": 0.02}, "emitted_light_eV": {"HSE06": 0.37, "DD-r²SCAN": 0.75, "HISS": 0.43, "r²SCAN": 0.2}, "absorbed_light_that_frees_the_carrier_eV": {"HSE06": 2.46, "DD-r²SCAN": 3.4, "HISS": 3.3, "r²SCAN": 0.99}, "doubts_on_the_cross_section": "A value over 1.1e-14 cm² passes what s-wave scattering allows at 300 K, so it only shows that the capture is very fast.", "direct_multiphonon_cross_section_at_300_K_cm²": {"HSE06": 2.7e-12, "DD-r²SCAN": 3.4e-13, "HISS": 1.5e-12, "r²SCAN": 3.9e-13}, "its_range_among_the_hybrids_in_decades": 0.9, "in_HSE06": {"coupling_eV_per_u½Å": 0.052, "coupling_taken_at": "Ca_Ga–Mg_Ga(-1)", "Sommerfeld_factor_at_300_K": 56.0, "coefficient_at_300_K_cm³_per_s": 1.7e-05, "cross_section_cm²": {"150 K": 5e-12, "450 K": 2e-12}, "its_activation_energy_near_300_K_eV": -0.02}}, "agreement_between_methods": {"the_level_lies": {"in the gap's lower half": "HSE06, DD-r²SCAN, HISS and r²SCAN"}, "the_lower_barrier_on_the_curves_is": {"the hole's": "HSE06, DD-r²SCAN, HISS and r²SCAN"}, "the_electron's_capture_is": {"inverted": "HSE06, DD-r²SCAN, HISS and r²SCAN"}, "the_hole's_capture_is": {"inverted": "HSE06, DD-r²SCAN, HISS and r²SCAN"}, "range_of_λ_among_the_hybrids_as_percent_of_its_mean": 31}, "atoms_in_HSE06": {"orbital_that_takes_the_carrier": "By Löwdin's projections at x = 0.5 and one k-point, which can make like atoms differ, it has 66% on O5 (mostly p) and 6% on O2 (mostly p), and 2% on the half of the atoms that is furthest from the defect.", "bonds_and_near_distances_that_change_most_Å_from_-1_to_-2": ["Ga1–O5 2.082 → 1.886", "Ga1–O12 1.984 → 2.130", "Ga2–O5 1.908 → 1.789", "O5–Mg1 2.138 → 2.037", "O4–Mg1 2.033 → 2.113", "Ga2–O11 1.818 → 1.874"], "columns": "atom | place at x = 0, in Å from the defect's middle | move to x = 1, in Å | moments at x = 0 and 1, in μB | Bader charges likewise", "nearest_atoms": ["Ca1 | -0.89 -0.72 -1.04 | 0.01 0.00 -0.02 | 0.00 0.00 | 1.58 1.58", "Mg1 | 0.89 0.72 1.04 | -0.04 0.07 0.07 | 0.01 0.00 | 1.75 1.75", "O1 | 2.81 0.81 1.50 | 0.01 -0.01 -0.02 | 0.02 0.00 | -1.38 -1.39", "O2 | -1.04 1.03 0.49 | -0.03 -0.04 -0.06 | 0.04 0.00 | -1.41 -1.42", "O3 | 0.44 -0.81 2.29 | -0.01 0.00 0.01 | 0.00 0.00 | -1.40 -1.40", "O4 | 1.19 -0.84 -0.23 | 0.00 0.02 0.02 | 0.00 0.00 | -1.43 -1.42", "O5 | 0.59 2.39 2.34 | -0.10 0.01 -0.04 | 0.81 0.00 | -0.83 -1.40", "O6 | -3.02 -0.73 -1.40 | 0.00 -0.01 0.00 | 0.00 0.00 | -1.37 -1.37", "O7 | 1.03 2.43 -0.31 | -0.01 0.00 -0.02 | 0.00 0.00 | -1.38 -1.39", "O8 | -0.40 1.05 -2.27 | 0.01 0.00 -0.02 | 0.00 0.00 | -1.37 -1.37", "O9 | -0.41 -2.50 -2.26 | 0.00 -0.01 -0.02 | 0.00 0.00 | -1.36 -1.37", "O10 | -1.01 -2.46 0.48 | 0.00 0.00 0.00 | 0.00 0.00 | -1.36 -1.36", "Ga1 | 0.89 3.92 0.96 | -0.03 -0.11 0.14 | 0.01 0.00 | 2.05 2.05", "Ga2 | 1.02 2.31 4.20 | -0.04 0.02 -0.18 | 0.01 0.00 | 1.97 1.96", "O11 | -0.38 2.31 5.36 | 0.01 0.00 -0.03 | 0.00 0.00 | -1.35 -1.35", "O12 | 1.03 5.40 -0.35 | -0.01 -0.01 0.03 | 0.00 0.00 | -1.35 -1.35"]}, "curves_in_HSE06": {"columns": "x | Q in u½Å | the cell's energy in eV above its own minimum, of Ca_Ga–Mg_Ga(-1) | of Ca_Ga–Mg_Ga(-2). Brackets mark a point that the curve leaves out, as one charge's electrons are changing their state there or before it, and a dash one that wasn't obtained.", "points": ["-1.81 | -4.66 | 2.607 | 6.771", "-1.33 | -3.43 | 1.402 | 4.844", "-0.87 | -2.25 | 0.601 | 3.253", "-0.43 | -1.12 | 0.148 | 1.987", "0.00 | 0.00 | 0.000 | 1.012", "0.25 | 0.64 | 0.047 | 0.585", "0.50 | 1.29 | 0.180 | 0.268", "0.75 | 1.93 | 0.358 | 0.069", "1.00 | 2.57 | (0.485) | 0.000", "1.36 | 3.50 | (0.682) | 0.154", "1.70 | 4.38 | (1.145) | 0.618", "2.04 | 5.25 | (1.935) | 1.420", "2.38 | 6.12 | – | 2.623"]}, "host_crystal": {"primitive_cell_Å": ["0.0000 3.0398 0.0000", "-1.3888 0.0000 5.6410", "6.1283 -1.5199 0.0022"], "supercell_matrix": [[-2, -2, -1], [-4, 1, 0], [1, -1, -2]], "nearest_image_Å": 12.6, "means_over_directions_in_r²SCAN": {"optical_permittivity": 3.78, "static_permittivity": 11.0, "mean_longitudinal_optical_phonon_meV": 80}, "masses_of_one_band_and_valley_in_HSE06": {"electron": {"density_of_states": 0.27, "harmonic_mean": 0.27}, "hole": {"density_of_states": 3.7, "harmonic_mean": 3.6}}}, "notes_on_the_results": {"notes_with_values_in_HSE06_unless_they_name_another_method": ["In the search for starts this pair at -1 and -2 lay above its separated parts at every Fermi level, so there it isn't bound, and would last only while they can't move.", "In HSE06 and DD-r²SCAN the carrier changes its orbital on the defect between the minima. The curves keep to one orbital, so barriers beyond that change are less sure."]}, "run_times": ["HSE06 relaxation and search for lower electronic states in our DFT code, 3 runs (170 atoms): 23 to 32 s each on one H100.", "HSE06 in our DFT code: both charges' relaxations, the points of both curves, and the searches for lower electronic states (170 atoms): 234 s on one H100.", "HSE06 relaxation of the perfect supercell, and band edges in the primitive cell, in our DFT code (170 atoms): 19 s on one H200.", "HSE06 electron–phonon couplings with the band edges in our DFT code (170 atoms): 157 s on one H100.", "DD-r²SCAN in our DFT code: both charges' relaxations, the points of both curves, and the searches for lower electronic states (170 atoms): 297 s on one H100.", "DD-r²SCAN relaxation of the perfect supercell, and band edges in the primitive cell, in our DFT code (170 atoms): 17 s on one H200.", "HISS in our DFT code: both charges' relaxations, the points of both curves, and the searches for lower electronic states (170 atoms): 285 s on one H100.", "HISS relaxation of the perfect supercell, and band edges in the primitive cell, in our DFT code (170 atoms): 51 s on one H200.", "r²SCAN in our DFT code: both charges' relaxations, the points of both curves, and the searches for lower electronic states (170 atoms): 987 s on 32 vCPUs (Intel Xeon 6975P-C).", "r²SCAN relaxation of the perfect supercell, and band edges in the primitive cell, in our DFT code (170 atoms): 20 s on 32 vCPUs (AMD EPYC)."]}